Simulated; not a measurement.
{"formula": "CsYZnSe3", "space_group": "Cmcm", "property": "an insulator's quasiparticle gap, with spin–orbit coupling", "method": {"name": "G₀W₀ with spin–orbit coupling, starting from the crystal as relaxed in r²SCAN+rVV10", "program": "dft", "run_in": "G₀W₀ with spin–orbit coupling", "as_run": ["G₀W₀ from r²SCAN, by the DFT code, on the structure that r²SCAN+rVV10 relaxed in the DFT code, with the screening's full dependence on frequency and without phonons. Each band edge is then moved as spin–orbit coupling moves it in r²SCAN."], "by_quantity": ["band gap, least direct gap: G₀W₀ from r²SCAN, plus r²SCAN's shift by spin–orbit coupling"], "in_general": "One step of many-body perturbation theory corrects the band edges, usually r²SCAN's. With elements beyond Ni, each then moves as spin–orbit coupling moves it in r²SCAN. Excitons and phonons are left out. On 23 heavy-atom crystals it missed measured gaps by 0.2 eV on average and 0.9 at worst, mostly too wide. Beyond those, CsF's was 0.8 too narrow. Copper's filled d levels make gaps about 1 eV too narrow, probably partly because our basis is incomplete. The DFT code calculates the quasiparticle levels, and r²SCAN's with and without the coupling. Our own scripts extrapolate the first in plane waves and k-points, interpolate them onto the crystal's denser bands, and add the coupling's effect.", "caveats": ["No parameter was fitted to measurement, but r²SCAN is G₀W₀'s usual start here because it came nearest to measured gaps in tests, which may have included this crystal."]}, "notes": ["G₀W₀ from r²SCAN, by the DFT code, on the structure that r²SCAN+rVV10 relaxed in the DFT code, with the screening's full dependence on frequency and without phonons. Each band edge is then moved as spin–orbit coupling moves it in r²SCAN."], "values": {"band_gap_by_G₀W₀_plus_r²SCAN's_shift_by_spin–orbit_coupling_in_eV": 3.72, "least_direct_gap_by_G₀W₀_plus_r²SCAN's_shift_by_spin–orbit_coupling_in_eV": 3.73, "excess_of_the_least_direct_gap_over_the_band_gap_by_G₀W₀_plus_r²SCAN's_shift_by_spin–orbit_coupling_in_eV": 0.02}, "structure": {"cell": {"a": 4.129, "b": 15.784, "c": 10.908}, "sites": [["Cs", "4c", 0, 0.2589, 0.25], ["Y", "4a", 0, 0, 0], ["Zn", "4c", 0, 0.5409, 0.25], ["Se", "4c", 0, 0.946, 0.25], ["Se", "8f", 0, 0.3807, 0.5587]], "relaxed_in": "r²SCAN+rVV10", "starting_structure": "a measured one from the Crystallography Open Database"}, "notes_on_the_results": {"notes": ["Band gap in G₀W₀, with spin–orbit coupling: 3.72 eV, indirect, from Γ to the zone-boundary point k = (0, 1, 0). The least direct gap is 3.73 eV, at Γ. Other k-points, in another valley or along a flat band, lie so near an edge in energy that whether the gap is direct is too close to tell. Taken at face value, the conduction band is 0.02 eV higher at Γ than at the zone-boundary point k = (0, 1, 0). Here k is in the reciprocal axes of the conventional cell. Without the coupling the band gap is 3.81 eV. The steps and the error that follow are of that gap.", "In r²SCAN without rVV10, G₀W₀'s two edge states lie 2.59 eV apart. With bare exact exchange in place of r²SCAN's exchange and correlation they would lie 9.2 eV apart, so screening takes back 5.4 eV. The quasiparticles' weights Z are 0.78 at the top and 0.80 at the bottom.", "Convergence: 24 k-points, with the screening and the empty bands cut off at 100 eV, give an unconverged 3.56 eV. Extrapolating the mesh, from 10 and 24 points, changes that by +0.01 eV. Extrapolating the basis, by runs with harder PAW files and cutoffs of up to 260 eV on a coarser mesh, and by a remainder that is fitted to higher cutoffs in small cells, changes it by +0.23 eV. The numerical error is about ±0.06 eV, mostly from the basis."], "on_the_method": {"caveats": ["The numerical error is about ±0.06 eV, mostly from the basis."], "uncertainty_of_the_calculation": {"band gap": "0.06 eV"}}}, "run_times": {"this_calculation": ["G₀W₀@r²SCAN quasiparticle energies with their ground state, 3 runs (12 atoms): from 17 s (4 k-points, 887 bands, 100 eV screening cutoff) to 77 s (4 k-points, 956 bands, 105 eV screening cutoff) on 4 vCPUs, summing to 2.3 min.", "G₀W₀@r²SCAN quasiparticle energies with their ground state, 2 runs (12 atoms): 32 s (24 k-points, 887 bands, 100 eV screening cutoff) and 40 s (4 k-points, 1,799 bands, 165 eV screening cutoff) on 16 vCPUs (AMD EPYC).", "G₀W₀@r²SCAN quasiparticle energies with their ground state (12 atoms, 4 k-points, 3,471 bands, 260 eV screening cutoff): 4.1 min on 60 vCPUs (AMD EPYC).", "r²SCAN+rVV10 single point with band energies (12 atoms, 48 k-points, bands at 10 k-points): 10 s on 4 vCPUs (Intel Xeon).", "r²SCAN single point, 2 runs (12 atoms): 7 s (48 k-points) and 11 s (120 k-points) on 4 vCPUs (AMD EPYC).", "r²SCAN single point with band energies (12 atoms, 48 k-points, bands at 49 k-points): 7 s on 16 vCPUs (Intel Xeon).", "r²SCAN single point with band energies (12 atoms, 48 k-points, bands at 8 k-points): 14 s on 4 vCPUs (Intel Xeon).", "r²SCAN+SOC single point with band energies (12 atoms, 48 k-points, with a search for the band edges over many further k-points): 89 s on 16 vCPUs (Intel Xeon).", "Together these used 5.1 vCPU-hours."]}}